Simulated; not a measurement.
{"formula": "C10H12I8N2Te", "space_group": "C2/c", "property": "electric field gradients and quadrupole couplings", "method": {"name": "r²SCAN+rVV10", "program": "dft", "known_error": "In our tests on 74 crystals, 83 quadrupole couplings of various elements lay typically 10% from the measured ones, and within 25% four times in five, though small ones can be far off."}, "notes": ["The gradients are for atoms at rest. Vzz is the tensor's principal value of largest size. A coupling is the size of eQVzz/h, for the isotope's tabulated quadrupole moment Q (Stone, IAEA, INDC(NDS)-0833, 2021). A site's number counts its element's sites in the structure's order.", "Spin–orbit coupling is left out, which can move the gradients at and beside Te and I. In our tests it moved some heavy elements' by next to nothing, and Bi's in Bi₂Se₃ by over half.", "Our tests had no ²H, and no ¹⁴N in a molecule. Where water or a CH₃, NH₃ or NH₄ group turns, a measured coupling is an average, and can be far smaller.", "The remaining notes are on the crystal's structure and ground state.", "The gap in r²SCAN+rVV10 is typically 20 to 30% too narrow, by our tests.", "With spin–orbit coupling a gap in r²SCAN+rVV10 is usually too narrow, so it needn't be nearer the real one than the gap without."], "caution": "Some of these results are doubtful; see the notes after them.", "structure": {"cell": {"a": 18.178, "b": 10.012, "c": 14.674, "beta": 107.21}, "sites": [["C", "8f", 0.0534, 0.1934, 0.1163], ["C", "8f", 0.0929, 0.0751, 0.1422], ["C", "8f", 0.1691, 0.3065, 0.124], ["C", "8f", 0.1724, 0.0738, 0.1601], ["C", "8f", 0.2109, 0.1905, 0.1505], ["H", "8f", -0.0083, 0.2037, 0.1014], ["H", "8f", 0.0632, 0.3924, 0.0905], ["H", "8f", 0.0613, -0.0143, 0.1483], ["H", "8f", 0.1939, 0.4019, 0.1144], ["H", "8f", 0.2041, -0.0186, 0.1806], ["H", "8f", 0.2274, 0.3077, 0.8372], ["N", "8f", 0.0925, 0.3044, 0.1085], ["Te", "4e", 0, 0.6688, 0.25], ["I", "8f", 0.0917, 0.3288, 0.615], ["I", "8f", 0.1, 0.4664, 0.3583], ["I", "8f", 0.1037, 0.1193, 0.8735], ["I", "8f", 0.2041, 0.1416, 0.4522]], "relaxed_in": "r²SCAN+rVV10", "starting_structure": "a measured one from the Crystallography Open Database"}, "values": {"sites": {"C1": {"Vzz_1e21_V_per_m2": -3.53, "asymmetry": 0.68}, "C2": {"Vzz_1e21_V_per_m2": 3.37, "asymmetry": 0.23}, "C3": {"Vzz_1e21_V_per_m2": -3.47, "asymmetry": 0.69}, "C4": {"Vzz_1e21_V_per_m2": 4.48, "asymmetry": 0.02}, "C5": {"Vzz_1e21_V_per_m2": 3.32, "asymmetry": 0.24}, "H1": {"Vzz_1e21_V_per_m2": 2.76, "asymmetry": 0.08, "isotope": "2H", "quadrupole_coupling_size_MHz": 0.191, "highest_NQR_line_MHz": 0.147}, "H2": {"Vzz_1e21_V_per_m2": 3.14, "asymmetry": 0.13, "isotope": "2H", "quadrupole_coupling_size_MHz": 0.217, "highest_NQR_line_MHz": 0.17}, "H3": {"Vzz_1e21_V_per_m2": 2.81, "asymmetry": 0.06, "isotope": "2H", "quadrupole_coupling_size_MHz": 0.194, "highest_NQR_line_MHz": 0.149}, "H4": {"Vzz_1e21_V_per_m2": 2.74, "asymmetry": 0.08, "isotope": "2H", "quadrupole_coupling_size_MHz": 0.19, "highest_NQR_line_MHz": 0.146}, "H5": {"Vzz_1e21_V_per_m2": 2.82, "asymmetry": 0.03, "isotope": "2H", "quadrupole_coupling_size_MHz": 0.195, "highest_NQR_line_MHz": 0.147}, "H6": {"Vzz_1e21_V_per_m2": 2.81, "asymmetry": 0.06, "isotope": "2H", "quadrupole_coupling_size_MHz": 0.194, "highest_NQR_line_MHz": 0.148}, "N": {"Vzz_1e21_V_per_m2": -1.74, "asymmetry": 0.79, "isotope": "14N", "quadrupole_coupling_size_MHz": 0.858, "highest_NQR_line_MHz": 0.814}, "Te": {"Vzz_1e21_V_per_m2": 2.18, "asymmetry": 0.9}, "I1": {"Vzz_1e21_V_per_m2": 59.6, "asymmetry": 0.12, "Vzz_axis": "towards a neighbouring Te", "isotope": "127I", "quadrupole_coupling_size_MHz": 991, "highest_NQR_line_MHz": 297}, "I2": {"Vzz_1e21_V_per_m2": 78.9, "asymmetry": 0.05, "Vzz_axis": "towards a neighbouring Te", "isotope": "127I", "quadrupole_coupling_size_MHz": 1313, "highest_NQR_line_MHz": 394}, "I3": {"Vzz_1e21_V_per_m2": 67.0, "asymmetry": 0.02, "Vzz_axis": "along its bonds to I and Te", "isotope": "127I", "quadrupole_coupling_size_MHz": 1115, "highest_NQR_line_MHz": 334}, "I4": {"Vzz_1e21_V_per_m2": 117, "asymmetry": 0.04, "Vzz_axis": "towards a neighbouring I", "isotope": "127I", "quadrupole_coupling_size_MHz": 1953, "highest_NQR_line_MHz": 586}}}, "ground_state": {"method": "r²SCAN+rVV10", "program": "dft", "energy_above_hull_meV_per_atom": 137, "magnetic_order": "none"}, "notes_on_the_results": {"notes": ["By Löwdin's projections, I2's p orbital along the axis of Vzz holds 1.38 electrons, and the two across it 1.95 each on average; I3's p orbital along the axis of Vzz holds 1.48 electrons, and the two across it 1.95 each on average; I4's p orbital along the axis of Vzz holds 1.19 electrons, and the two across it 1.95 each on average. These counts move charge from anions to cations, so they compare only between sites with like neighbours, and to about 0.03 electron. In our tests such counts followed large changes of a gradient, but not always those of about 10%.", "Where the asymmetry is near 1, Vzz's sign and axis say little.", "The remaining notes are on the crystal's structure and ground state.", "The ground state's band edges weren't searched for again with spin–orbit coupling, so its gap with that may be too wide."]}, "run_times": {"this_property": ["r²SCAN+rVV10 single point with electric field gradients (66 atoms, 30 k-points): 57 s on 16 vCPUs (Intel Xeon).", "r²SCAN+rVV10 single point (66 atoms, 30 k-points): 82 s on 16 vCPUs (Intel Xeon).", "Together these used 37 vCPU-minutes."]}}